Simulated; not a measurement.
{"material": "Ni₅Ga₃ on ZnO(10-10)", "family": "contacts to zinc oxide and gallium oxide", "design": {"semiconductor": "ZnO", "face": "(10-10)", "contact": "Ni5Ga3"}, "name": "Ni₅Ga₃ on ZnO(10-10)", "semiconductor": "ZnO", "semiconductor_face": "(10-10)", "contact": "Ni5Ga3", "contact_structure": "relaxed from COD 1523251", "contact_space_group": "Cmmm", "spin": "none, so any magnetic order is left out", "terminating_element": null, "segregated_element": null, "method": "Periodic cells of alternating semiconductor and contact, each with two interfaces and its own orientation of the contact, which takes the strain. The learned potential PET-MAD chose each cell's endings and arrangement. Our DFT code then relaxed all but the semiconductor's middle in r²SCAN (PAW, 480 eV). A barrier joins r²SCAN's Fermi level to the bulk's HSE06 band edges through the electrostatic potential in that middle, with spin–orbit coupling in the valence edge. It and the interface energy are means of the cell's two interfaces. The interface energy is against the bulk semiconductor and the strained contact, whose strain energy is the learned potential's, at the chemical potentials given, which are in the middle of any range that is left free, and against the pure element for any added atoms. That with no reservoir has each cell at the potentials that favour it least, of those that the two crystals allow. A relaxation has settled once its forces are under 0.12 eV/Å and the next step promises under 0.03 eV, or once they are under 0.35 eV/Å and two steps have gained under 0.03 eV.", "check_against_measurements": {"summary": "This method failed its comparison with measurements on such contacts. Against published electron barriers of 28 contacts on ZnO and β-Ga₂O₃, it was 0.57 eV off (root mean square), and 0.28 eV too low on average. The difference between two contacts was 0.75 eV off, which is worse than the 0.25 eV of predicting none, as it makes barriers vary with the metal far more than measured ones do. Compounds and interface energies are unchecked. That comparison came before the search was made to favour stoichiometric faces, and a rerun of most of its cases was still worse than predicting none. The calculated gaps of ZnO and β-Ga₂O₃ are only 2.50 and 4.19 eV, against a measured 3.35 (as quoted in Allen's thesis, University of Canterbury, 2008) and 4.88 (as quoted by Mock et al., Physical Review B 96, 245205, 2017), so hole barriers are probably too low. So these values are this method's, and aren't known to be a real contact's.", "properties": {}}, "notes": ["with one cell, the barrier is that of the arrangement found, and another search could give a different one", "every interface is clean and at 0 K; the search lets the outer 3 to 4 Å of each crystal mix, which for a reactive metal can take up most or all of the contact, as that may be only 11 Å thick", "the search is short and can miss the lowest arrangement, and the barriers have no image lowering or band bending", "the k-mesh is shifted to leave out the zone's centre, so states at a band's very edge aren't sampled; a negative barrier means that the Fermi level lies in the band, and its size is rough", "VASP supplied the band edges' small steps from the k-mesh to the true extrema, and the spin–orbit shift", "in choosing the cells, any more or less O than a stoichiometric face has was priced at whichever end of the semiconductor's range of chemical potentials favours it least"], "caution": "Some of these results are doubtful; see the notes after them.", "electron_barrier_eV": 0.02, "hole_barrier_eV": 2.47, "hse06_band_gap_eV": 2.5, "interface_energy_J_per_m2": 1.24, "interface_energy_with_no_reservoir_J_per_m2": 1.7, "values_are": "means over the cells", "cells_without_a_result": 0, "barrier_standard_error_eV": 0.27, "barrier_standard_error_is": "from the 0.27 eV by which such a contact's cells usually scatter", "chemical_potentials_against_the_elements_eV": {"Zn": -1.64, "O": -1.64, "Ni": -0.29, "Ga": -0.48}, "cells": [{"contact_face": "(021)", "contact_strains_percent": [-0.4, -3.1], "area_angstrom2": 33.8, "formula": "Ga16Ni20O32Zn32", "electron_barrier_eV": 0.02, "hole_barrier_eV": 2.47, "interface_energy_J_per_m2": 1.24, "k_mesh": [6, 6, 1], "largest_force_eV_per_angstrom": 0.084, "relaxation_settled": true, "thickest_mixed_layer_angstrom": 0.0, "contact_atoms": 36, "contact_atoms_over_3.6_angstrom_from_the_semiconductors": 28, "structure_from_the_learned_potential": {"lattice_angstrom": [[3.239, 5.226, 0.0], [-3.239, 5.226, 0.0], [-0.003, -0.062, 35.688]], "species": ["Ga", "Ga", "Ni", "Ga", "Ni", "Ni", "Ni", "Ni", "Ga", "Ga", "Ga", "Ga", "O", "O", "Zn", "Zn", "Zn", "Zn", "O", "O", "O", "O", "Zn", "Zn", "O", "O", "Zn", "Zn", "Zn", "O", "Zn", "O", "Zn", "O", "Zn", "O", "Zn", "O", "Zn", "O", "Zn", "O", "Zn", "O", "Zn", "O", "Zn", "O", "Zn", "O", "Zn", "O", "Zn", "O", "Zn", "O", "Zn", "O", "Zn", "O", "Zn", "Zn", "O", "O", "Zn", "Zn", "O", "O", "O", "O", "Zn", "Zn", "Zn", "Zn", "O", "O", "Ga", "Ga", "Ga", "Ni", "Ni", "Ni", "Ni", "Ni", "Ga", "Ni", "Ga", "Ga", "Ni", "Ni", "Ni", "Ni", "Ga", "Ni", "Ga", "Ga", "Ni", "Ni", "Ni", "Ni"], "cartesian_positions_angstrom": [[-1.628, 3.056, -15.346], [-1.628, 5.819, -15.167], [1.612, 5.85, -15.175], [1.612, 3.404, -15.146], [-0.165, 4.454, -13.824], [0.146, 9.68, -13.823], [0.073, 1.971, -13.794], [-0.091, 7.196, -13.794], [1.609, 5.796, -12.731], [-1.628, 5.855, -12.464], [-1.626, 3.128, -12.3], [1.613, 3.246, -12.293], [-1.622, 3.227, -10.353], [1.616, 3.264, -10.343], [1.621, 5.307, -10.278], [-1.617, 5.263, -10.165], [0.004, 2.597, -9.378], [-0.01, 7.822, -9.378], [0.022, 5.849, -9.268], [-0.02, 0.623, -9.269], [-0.0, 3.225, -7.521], [-0.002, 8.451, -7.522], [0.008, 5.204, -7.4], [-0.011, 10.43, -7.4], [-1.621, 5.848, -6.525], [1.618, 5.856, -6.509], [1.618, 7.834, -6.55], [-1.62, 7.826, -6.551], [1.619, 5.221, -4.638], [1.619, 3.241, -4.693], [-1.62, 5.225, -4.645], [-1.619, 3.244, -4.691], [0.0, 2.62, -3.74], [0.0, 0.64, -3.74], [0.0, 7.846, -3.74], [0.0, 5.866, -3.74], [0.0, 0.008, -1.87], [0.0, 8.479, -1.87], [0.0, 5.233, -1.87], [0.0, 3.253, -1.87], [1.619, 2.62, -0.935], [-1.619, 5.866, -0.935], [-1.619, 2.62, -0.935], [1.619, 5.866, -0.935], [-1.619, 5.233, 0.935], [-1.619, 3.253, 0.935], [1.619, 5.233, 0.935], [1.619, 3.253, 0.935], [0.0, 7.846, 1.87], [0.0, 5.866, 1.87], [0.0, 2.62, 1.87], [0.0, 0.64, 1.87], [0.0, 5.233, 3.74], [0.0, 3.253, 3.74], [0.0, 0.008, 3.74], [0.0, 8.479, 3.74], [-1.619, 2.613, 4.646], [1.619, 5.858, 4.692], [1.62, 2.612, 4.64], [-1.62, 5.856, 4.69], [-1.62, 5.216, 6.545], [1.619, 5.226, 6.552], [1.622, 3.249, 6.512], [-1.617, 3.237, 6.527], [0.013, 2.596, 7.4], [-0.007, 7.821, 7.4], [0.004, 0.617, 7.517], [-0.004, 5.842, 7.517], [0.023, 3.239, 9.275], [-0.009, 8.464, 9.277], [-0.028, 5.212, 9.372], [-3.21, 5.212, 9.372], [1.628, 7.848, 10.148], [1.627, 2.665, 10.254], [1.619, 5.836, 10.313], [-1.62, 5.863, 10.371], [1.611, 5.5, 12.224], [-1.629, 5.933, 12.378], [-1.625, 3.217, 12.466], [1.6, 3.105, 12.634], [0.029, 9.725, 13.738], [0.158, 7.028, 13.739], [-0.052, 4.503, 13.744], [-0.181, 1.8, 13.748], [1.61, 3.006, 15.026], [-1.631, 5.782, 15.114], [1.607, 5.765, 15.128], [-1.631, 3.296, 15.249], [-0.023, 1.844, 16.473], [-0.168, 9.691, 16.463], [-0.003, 7.069, 16.474], [0.143, 4.466, 16.464], [-1.631, 5.628, 17.639], [-1.631, 3.157, 17.798], [1.608, 3.162, 17.795], [1.608, 5.922, 17.976], [0.01, 9.703, 19.139], [-0.183, 7.079, 19.153], [-0.034, 4.478, 19.14], [0.159, 1.854, 19.153]]}, "structure_relaxed_in_r2scan": {"lattice_angstrom": [[3.239, 5.226, 0.0], [-3.239, 5.226, 0.0], [-0.004, -0.081, 35.694]], "species": ["Ga", "Ga", "Ni", "Ga", "Ni", "Ni", "Ni", "Ni", "Ga", "Ga", "Ga", "Ga", "O", "O", "Zn", "Zn", "Zn", "Zn", "O", "O", "O", "O", "Zn", "Zn", "O", "O", "Zn", "Zn", "Zn", "O", "Zn", "O", "Zn", "O", "Zn", "O", "Zn", "O", "Zn", "O", "Zn", "O", "Zn", "O", "Zn", "O", "Zn", "O", "Zn", "O", "Zn", "O", "Zn", "O", "Zn", "O", "Zn", "O", "Zn", "O", "Zn", "Zn", "O", "O", "Zn", "Zn", "O", "O", "O", "O", "Zn", "Zn", "Zn", "Zn", "O", "O", "Ga", "Ga", "Ga", "Ni", "Ni", "Ni", "Ni", "Ni", "Ga", "Ni", "Ga", "Ga", "Ni", "Ni", "Ni", "Ni", "Ga", "Ni", "Ga", "Ga", "Ni", "Ni", "Ni", "Ni"], "cartesian_positions_angstrom": [[-1.626, 3.057, -15.334], [-1.627, 5.846, -15.158], [1.613, 5.863, -15.174], [1.613, 3.434, -15.111], [-0.17, 4.479, -13.842], [0.157, 9.704, -13.841], [0.062, 1.979, -13.791], [-0.075, 7.204, -13.791], [1.613, 5.798, -12.72], [-1.626, 5.87, -12.458], [-1.625, 3.153, -12.326], [1.614, 3.257, -12.32], [-1.623, 3.244, -10.366], [1.616, 3.271, -10.356], [1.617, 5.324, -10.291], [-1.622, 5.282, -10.159], [0.004, 2.604, -9.406], [-0.011, 7.83, -9.406], [0.022, 5.86, -9.253], [-0.028, 0.635, -9.252], [-0.001, 3.228, -7.514], [-0.002, 8.453, -7.514], [0.01, 5.204, -7.417], [-0.013, 10.43, -7.417], [-1.621, 5.848, -6.516], [1.618, 5.857, -6.497], [1.618, 7.832, -6.564], [-1.621, 7.824, -6.566], [1.619, 5.217, -4.65], [1.619, 3.238, -4.683], [-1.619, 5.223, -4.659], [-1.62, 3.243, -4.68], [0.0, 2.62, -3.74], [0.0, 0.64, -3.74], [0.0, 7.846, -3.74], [0.0, 5.866, -3.74], [0.0, 0.008, -1.87], [0.0, 8.479, -1.87], [0.0, 5.233, -1.87], [0.0, 3.253, -1.87], [1.619, 2.62, -0.935], [-1.619, 5.866, -0.935], [-1.619, 2.62, -0.935], [1.619, 5.866, -0.935], [-1.619, 5.233, 0.935], [-1.619, 3.253, 0.935], [1.619, 5.233, 0.935], [1.619, 3.253, 0.935], [0.0, 7.846, 1.87], [0.0, 5.866, 1.87], [0.0, 2.62, 1.87], [0.0, 0.64, 1.87], [0.0, 5.233, 3.74], [0.0, 3.253, 3.74], [0.0, 0.008, 3.74], [0.0, 8.479, 3.74], [-1.619, 2.608, 4.657], [1.619, 5.856, 4.682], [1.619, 2.606, 4.647], [-1.62, 5.853, 4.68], [-1.62, 5.209, 6.557], [1.619, 5.22, 6.565], [1.62, 3.245, 6.494], [-1.618, 3.232, 6.517], [0.014, 2.59, 7.415], [-0.013, 7.815, 7.415], [0.004, 0.614, 7.507], [-0.005, 5.839, 7.507], [0.033, 3.245, 9.252], [-0.029, 8.471, 9.251], [-0.03, 5.212, 9.398], [-3.211, 5.212, 9.398], [1.621, 7.883, 10.155], [1.622, 2.675, 10.273], [1.618, 5.85, 10.313], [-1.621, 5.881, 10.375], [1.612, 5.538, 12.232], [-1.627, 5.958, 12.395], [-1.626, 3.215, 12.44], [1.605, 3.137, 12.637], [0.018, 9.745, 13.748], [0.138, 7.049, 13.762], [-0.037, 4.522, 13.752], [-0.157, 1.821, 13.766], [1.61, 3.0, 15.035], [-1.63, 5.776, 15.124], [1.609, 5.778, 15.122], [-1.63, 3.316, 15.246], [-0.03, 1.846, 16.474], [-0.172, 9.699, 16.463], [0.008, 7.072, 16.474], [0.151, 4.473, 16.463], [-1.63, 5.62, 17.63], [-1.63, 3.155, 17.803], [1.609, 3.166, 17.797], [1.608, 5.932, 18.008], [0.02, 9.698, 19.137], [-0.194, 7.087, 19.16], [-0.042, 4.473, 19.137], [0.172, 1.862, 19.16]]}}], "notes_on_the_results": {"notes": ["at electron barriers under 0.37 eV the Fermi level is inside r²SCAN's own conduction band, whose electrons may hold the barrier up", "the search could add or remove atoms at the chemical potentials given, as if from a reservoir, and the interface energy includes what that gained; had the two crystals been their only source, with pure elements left over, the same cells would give 1.70 J/m², or less if those elements reacted in turn"]}, "run_times": ["structure search with the learned potential PET-MAD (100 atoms): 658 s on 16 vCPUs (AMD EPYC).", "r²SCAN relaxation in our DFT code (100 atoms): 92 s on 16 vCPUs (AMD EPYC).", "r²SCAN single point in our DFT code (100 atoms): 500 s on 16 vCPUs (AMD EPYC)."]}